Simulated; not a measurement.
{"formula": "La5Si3", "space_group": "I4/mcm", "property": "relaxed structure and ground state", "method": {"name": "SCAN", "program": "VASP 6.6.1", "in_general": "The crystal is relaxed with density functional theory in VASP, a plane-wave PAW code, using SCAN, a meta-GGA functional, with spin. DFT starts from a learned potential's guess (PET-MAD or PET-OMat) where that lies near the starting structure, and from the starting structure too where the guess goes far. A few collinear magnetic orders are tried wherever a moment survives, and the relaxation keeps the starting symmetry unless such an order lowers it. All this is at 0 K, for perfectly ordered crystals, without zero-point energy, spin–orbit coupling, a Hubbard U or long-range dispersion forces. VASP gives the energies, forces and stresses, and our own optimiser moves the atoms and the cell, with the stress corrected for the finite cutoff."}, "values": {"volume_Å3_per_atom": 28.11, "density_g_per_cm3": 5.75, "formation_energy_eV_per_atom": -0.654, "band_gap_eV": 0.0, "magnetic_order": "ferromagnetic", "net_spin_moment_μB_per_formula_unit": 1.09, "largest_atomic_spin_moment_μB": 0.39}, "structure": {"cell": {"a": 8.01, "c": 14.02}, "sites": [["La", "4c", 0, 0, 0], ["La", "16l", 0.1784, 0.6784, 0.1468], ["Si", "4a", 0, 0, 0.25], ["Si", "8h", 0.3884, 0.8884, 0]], "relaxed_in": "SCAN", "starting_structure": "a measured one from the Crystallography Open Database", "before_relaxation": {"space_group": "I4/mcm", "cell": {"a": 7.976, "c": 14.107}, "sites": [["La", "4c", 0, 0, 0], ["La", "16l", 0.1769, 0.6769, 0.1466], ["Si", "4a", 0, 0, 0.25], ["Si", "8h", 0.3865, 0.8865, 0]]}}, "measured": ["Measured at an unlisted temperature: a = 7.976 Å and c = 14.107 Å (Gout et al., Journal of Alloys and Compounds 338, 153, 2002; COD 1531377). The relaxed volume is 0.2% larger. In the measured cell, the relaxed fractional coordinates put every atom within 0.03 Å of its measured place."], "notes_on_the_results": {"notes": ["Relaxed La₅Si₃: space group I4/mcm, 16 atoms in the primitive cell, 28.11 Å³ per atom, 5.75 g/cm³", "Neighbours: La1 has 6 Si (4 at 3.24 and 2 at 3.50 Å) and 8 La at 3.59 Å. La2 has 5 Si (3 at 3.15 and 2 at 3.28 Å) and 11 La (3 at 3.32 to 3.59 and 8 at 4.04 to 4.17 Å). Si1 has 10 La (8 at 3.28 and 2 at 3.50 Å). Si2 has 1 Si at 2.53 Å and 8 La (6 at 3.15 and 2 at 3.24 Å).", "Formation energy: −0.654 eV per atom, from double hcp La (space group P6_3/mmc) and Si (space group Fd-3m).", "Magnetism: ferromagnetic, with a net moment of 1.09 μB per formula unit (μ₀M = 0.056 T). The moments within atomic spheres, whose radii are about 0.4 of each atom's shortest bond and so grow with it, are La1 0.39, La2 0.06, Si1 −0.05 μB.", "This is the lowest state found from nine collinear starts. On the structure relaxed from parallel spins, rougher runs with fewer k-points give the states these energies in meV per magnetic atom, by the share of La1–La1 pairs that are opposed: parallel, 0; none at 5.66 Å and half at 7.01 Å, +19.0; none at 5.66 Å and all at 7.01 Å, +37; half at 5.66 Å and half at 7.01 Å (0.2 μB on La), +54. With each relaxed and with the full k-points, the best other state of short period lies 35 meV per magnetic atom higher. An order that turns over less often, as with two layers up and two down, or unevenly, as with one spin in four, lies closer to parallel spins, at +12.8 meV per magnetic atom with the full k-points, but isn't counted as the best other state. The list leaves out further states, from +54 up. The atoms that count as magnetic here are 1/5 of the La.", "Band gap (SCAN): none, so it is a metal. The density of states at the Fermi level, averaged over about 0.1 eV, is 0.60 per eV per atom. Its spin polarisation is 50%, in favour of the majority spin."]}, "run_times": {"this_calculation": ["VASP, SCAN single point, 6 runs (16 atoms, light settings): from 5.8 min (75 k-points) to 80 min (75 k-points, spin-polarised) on 4 vCPUs, summing to 3.1 h.", "VASP, SCAN single point, 11 runs (spin-polarised): from 7.0 min (16 atoms, 75 k-points, light settings) to 1.9 h (64 atoms, 16 k-points, light settings) on 16 vCPUs, summing to 7.4 h.", "VASP, SCAN single point (64 atoms, 32 k-points, spin-polarised): 2.5 h on 32 vCPUs (Intel Xeon).", "The learned potential PET-OMat, finite-difference Hessian to precondition DFT's relaxation, 3 runs: from 9 s (32 atoms) to 11 s (64 atoms) on 4 vCPUs, summing to 30 s.", "VASP, SCAN relaxation, 2 runs (spin-polarised, 4 steps): 73 min (16 atoms, 75 k-points) and 95 min (32 atoms, 36 k-points) on 16 vCPUs (AMD EPYC).", "VASP, SCAN relaxation (64 atoms, 16 k-points, spin-polarised, 3 steps): 3.5 h on 32 vCPUs (Intel Xeon).", "VASP, SCAN single point with band energies (16 atoms, 128 k-points, bands at 49 k-points, spin-polarised): 50 min on 16 vCPUs (AMD EPYC).", "Together these used 382 vCPU-hours."]}}